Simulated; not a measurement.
{"formula": "Cs5Ti2S6", "space_group": "C2/c", "property": "orbital make-up of the electronic states", "method": {"name": "r²SCAN+rVV10, with Löwdin's projections of the states", "program": "our DFT code", "known_error": "In our tests on 61 crystals, our DFT code and VASP agreed within 0.05 eV on a centre and 1 point on a share nine times in ten, but another choice of orbitals often changes a share by 10 to 60% of itself, and typically moves a centre by 0.1 eV, or by 0.3 for an early metal's d and 0.7 for a metal's p."}, "notes": ["Our DFT code projects the states on free atoms' orbitals, made orthogonal by Löwdin's method, and our own script averages over energy, so counts and shares are approximate.", "A shell's centre is the mean energy of the middle 80% of its filled states, over all its element's atoms, and its marks are the means around their 10% and 90% points. Its count includes its share of the bonds, so a formally empty shell has one too.", "Energies are from the valence-band top, and states are counted down to −17 eV. A shell may have gaps between its marks, so its centre is a mean and needn't be a level. Weight in a distant band can pull a mark far out, and the centre too.", "The shares of the highest filled and the lowest empty state are means over any states that are degenerate with them. Those within 0.3 eV can differ, since a flatter band nearby can outweigh that state.", "The rest of the states lies in shells that aren't named, such as most elements' outer s, or in no orbital, as between the atoms. Most metals' empty p shells aren't projected on, so their neighbours' counts and shares take in part of that weight.", "The empty d shell of Cs isn't projected on, so the other atoms' shares take in part of that weight.", "These states are calculated without spin–orbit coupling, which would split Cs 5p.", "The remaining notes are on the crystal's structure and ground state.", "Without a U, the gap in r²SCAN+rVV10 of a compound with moments on an open d shell can be several times too narrow.", "r²SCAN+rVV10 can choose the wrong magnetic order, or give one to a crystal that really has none."], "caution": "The crystal's structure or ground state is in some doubt; see the notes after the results.", "structure": {"cell": {"a": 13.263, "b": 8.241, "c": 18.147, "beta": 101.92}, "sites": [["Cs", "4e", 0, 0.1008, 0.25], ["Cs", "8f", 0.0594, 0.2446, 0.9973], ["Cs", "8f", 0.1625, 0.4344, 0.7176], ["Ti", "8f", 0.2288, 0.647, 0.9295], ["S", "8f", 0.0705, 0.4321, 0.3712], ["S", "8f", 0.1499, 0.0598, 0.6326], ["S", "8f", 0.2321, 0.0684, 0.4435]], "relaxed_in": "r²SCAN+rVV10", "starting_structure": "a calculated one from the Alexandria database"}, "values": {"filled_shells": {"Cs 5p": {"electrons_per_atom": 6.0, "centre_eV": -9.08, "lower_mark_eV": -9.5, "upper_mark_eV": -8.8}, "Ti 3d": {"electrons_per_atom": 2.7, "centre_eV": -2.68, "lower_mark_eV": null, "upper_mark_eV": -0.3}, "S 3p": {"electrons_per_atom": 5.0, "centre_eV": -2.64, "lower_mark_eV": -3.6, "upper_mark_eV": -1.7}}, "shares_within_0.3_eV_of_the_valence_band_top_percent": {"Ti 3d": 82, "S 3p": 8, "the rest": 10}, "shares_within_0.3_eV_of_the_conduction_band_bottom_percent": {"Ti 3d": 78, "S 3p": 9, "the rest": 13}, "shares_of_the_highest_filled_state_percent": {"Ti 3d": 83, "S 3p": 9, "the rest": 8}, "shares_of_the_lowest_empty_state_percent": {"Ti 3d": 79, "S 3p": 4, "the rest": 17}, "other_spins_edge_below_the_valence_band_top_eV": 1.44, "other_spins_edge_above_the_conduction_band_bottom_eV": 0.18, "top_and_bottom_have_opposite_spins": true}, "ground_state": {"method": "r²SCAN+rVV10", "program": "our DFT code", "energy_above_hull_meV_per_atom": 3, "magnetic_order": "ferromagnetic", "kind_of_order_is_decided_in_this_method": false}, "notes_on_the_results": {"notes": ["Part of Ti 3d lies far down, among the s bands, which pull its lower mark down to −6.6 eV, so that isn't given as a value.", "The highest energy at which Cs 5p holds most of the states is −8.70 eV, and the next band begins 4.55 eV above that.", "The remaining notes are on the crystal's structure and ground state.", "The magnetic order is undecided, since the lowest states are too close to rank with confidence."]}, "run_times": {"this_property": ["Our DFT code, r²SCAN+rVV10 single point with density of states (26 atoms, 48 k-points, 256-point k-mesh for the density of states, spin-polarised): 6.8 min on 16 vCPUs (Intel Xeon)."]}}